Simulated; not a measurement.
{"series": "Ions by the loss of X from Al(NCO)X2, in the gas", "what_changes": "the ligand X", "about": "These values are gathered from the members' own records, and the series may have further members that aren't given here. A pair of members is compared in the methods that have both. The methods disagree on it if two put it in opposite orders, each by more than any stated margin, and it's otherwise too close to tell if one is within that margin. Signs are counted likewise. A percentage is null where the mean size is within the margin. Agreement between methods doesn't show that they're right.", "quantities": [{"quantity": "the threshold at 0 K of dissociative attachment, with the electron on what is lost, in eV", "methods_and_checks": ["A threshold is the least energy that an electron has to bring for the parts at rest, with no barrier or resonance calculated, and a negative one means that the step gives out energy. Single points in PySCF, in a triple-zeta basis with diffuse functions (quadruple zeta for CCSD(T)), on ωB97X-D3(BJ) structures, with a shared spin–orbit shift and, unless the value is vertical, zero-point energy. A member may never have been made. Each ion has the lowest form that any start reached. Other isomers weren't searched for, and may lie lower. Thresholds of attachment aren't checked against measurements."], "members": [{"member": "e⁻ + AlH2(NCO) → AlH(NCO) + H⁻ (X = H)", "ωB97M-V": 2.89, "PBE0-D3(BJ)": 2.8, "r²SCAN-D4": 2.73, "B2GP-PLYP-D3(BJ)": 3.01, "CCSD(T)": 2.89}, {"member": "e⁻ + AlMe2(NCO) → AlMe(NCO) + CH3⁻ (X = Me)", "ωB97M-V": 3.63, "PBE0-D3(BJ)": 3.5, "r²SCAN-D4": 3.42, "B2GP-PLYP-D3(BJ)": 3.55, "CCSD(T)": 3.53}, {"member": "e⁻ + AlCl2(NCO) → AlCl(NCO) + Cl⁻ (X = Cl)", "ωB97M-V": 1.52, "PBE0-D3(BJ)": 1.37, "r²SCAN-D4": 1.36, "B2GP-PLYP-D3(BJ)": 1.45, "CCSD(T)": 1.51}], "agreement": {"margin": 0.05, "all methods": {"on_each_member's_sign": {"agree": 3, "disagree": 0}, "on_each_pair's_order": {"agree": 3, "disagree": 0}}, "PBE0-D3(BJ) against ωB97M-V": {"on_each_member's_sign": {"agree": 3, "disagree": 0}, "on_each_pair's_order": {"agree": 3, "disagree": 0}, "mean_difference": -0.123, "mean_absolute_difference_as_percent_of_the_mean_size": 4.6, "mean_absolute_difference_in_changes_between_members_as_percent_of_their_mean_size": 2.8}, "r²SCAN-D4 against ωB97M-V": {"on_each_member's_sign": {"agree": 3, "disagree": 0}, "on_each_pair's_order": {"agree": 3, "disagree": 0}, "mean_difference": -0.177, "mean_absolute_difference_as_percent_of_the_mean_size": 6.6, "mean_absolute_difference_in_changes_between_members_as_percent_of_their_mean_size": 2.4}, "B2GP-PLYP-D3(BJ) against ωB97M-V": {"on_each_member's_sign": {"agree": 3, "disagree": 0}, "on_each_pair's_order": {"agree": 3, "disagree": 0}, "mean_difference": -0.01, "mean_absolute_difference_as_percent_of_the_mean_size": 3.4, "mean_absolute_difference_in_changes_between_members_as_percent_of_their_mean_size": 9.5}, "CCSD(T) against ωB97M-V": {"on_each_member's_sign": {"agree": 3, "disagree": 0}, "on_each_pair's_order": {"agree": 3, "disagree": 0}, "mean_difference": -0.0367, "mean_absolute_difference_as_percent_of_the_mean_size": 1.4, "mean_absolute_difference_in_changes_between_members_as_percent_of_their_mean_size": 4.7}}}, {"quantity": "the threshold at 0 K of dissociative ionisation, in eV", "methods_and_checks": ["A threshold is the least energy that an electron has to bring for the parts at rest, with no barrier or resonance calculated, and a negative one means that the step gives out energy. Single points in PySCF, in a triple-zeta basis with diffuse functions (quadruple zeta for CCSD(T)), on ωB97X-D3(BJ) structures, with a shared spin–orbit shift and, unless the value is vertical, zero-point energy. A member may never have been made. Each ion has the lowest form that any start reached. Other isomers weren't searched for, and may lie lower. The check that follows covers only the members that are marked as within it. On 16 measured thresholds of dissociative ionisation (of halomethanes, three hydrides and three carbonyls), ωB97M-V is off by a mean of 0.25 eV (2.1%), which passes the limit of 3% that was set beforehand, as do its trends."], "members": [{"member": "e⁻ + AlH2(NCO) → AlH(NCO)⁺ + H + 2 e⁻ (X = H)", "ωB97M-V": 10.81, "PBE0-D3(BJ)": 10.78, "r²SCAN-D4": 10.86, "B2GP-PLYP-D3(BJ)": 10.77, "CCSD(T)": 10.89}, {"member": "e⁻ + AlMe2(NCO) → AlMe(NCO)⁺ + CH3 + 2 e⁻ (X = Me)", "ωB97M-V": 10.36, "PBE0-D3(BJ)": 10.33, "r²SCAN-D4": 10.25, "B2GP-PLYP-D3(BJ)": 10.29, "CCSD(T)": 10.42}, {"member": "e⁻ + AlCl2(NCO) → AlCl(NCO)⁺ + Cl + 2 e⁻ (X = Cl)", "ωB97M-V": 12.68, "PBE0-D3(BJ)": 12.7, "r²SCAN-D4": 12.77, "B2GP-PLYP-D3(BJ)": 12.65, "CCSD(T)": 12.74}], "agreement": {"margin": 0.05, "all methods": {"on_each_member's_sign": {"agree": 3, "disagree": 0}, "on_each_pair's_order": {"agree": 3, "disagree": 0}}, "PBE0-D3(BJ) against ωB97M-V": {"on_each_member's_sign": {"agree": 3, "disagree": 0}, "on_each_pair's_order": {"agree": 3, "disagree": 0}, "mean_difference": -0.0133, "mean_absolute_difference_as_percent_of_the_mean_size": 0.2, "mean_absolute_difference_in_changes_between_members_as_percent_of_their_mean_size": 2.2}, "r²SCAN-D4 against ωB97M-V": {"on_each_member's_sign": {"agree": 3, "disagree": 0}, "on_each_pair's_order": {"agree": 3, "disagree": 0}, "mean_difference": 0.01, "mean_absolute_difference_as_percent_of_the_mean_size": 0.7, "mean_absolute_difference_in_changes_between_members_as_percent_of_their_mean_size": 8.6}, "B2GP-PLYP-D3(BJ) against ωB97M-V": {"on_each_member's_sign": {"agree": 3, "disagree": 0}, "on_each_pair's_order": {"agree": 3, "disagree": 0}, "mean_difference": -0.0467, "mean_absolute_difference_as_percent_of_the_mean_size": 0.4, "mean_absolute_difference_in_changes_between_members_as_percent_of_their_mean_size": 1.7}, "CCSD(T) against ωB97M-V": {"on_each_member's_sign": {"agree": 3, "disagree": 0}, "on_each_pair's_order": {"agree": 3, "disagree": 0}, "mean_difference": 0.0667, "mean_absolute_difference_as_percent_of_the_mean_size": 0.6, "mean_absolute_difference_in_changes_between_members_as_percent_of_their_mean_size": 0.9}}}, {"quantity": "the threshold at 0 K of dissociative attachment, with the electron on what remains, in eV", "methods_and_checks": ["A threshold is the least energy that an electron has to bring for the parts at rest, with no barrier or resonance calculated, and a negative one means that the step gives out energy. Single points in PySCF, in a triple-zeta basis with diffuse functions (quadruple zeta for CCSD(T)), on ωB97X-D3(BJ) structures, with a shared spin–orbit shift and, unless the value is vertical, zero-point energy. A member may never have been made. Each ion has the lowest form that any start reached. Other isomers weren't searched for, and may lie lower. Thresholds of attachment aren't checked against measurements."], "members": [{"member": "e⁻ + AlH2(NCO) → AlH(NCO)⁻ + H (X = H)", "ωB97M-V": 1.97, "PBE0-D3(BJ)": 1.85, "r²SCAN-D4": 1.98, "B2GP-PLYP-D3(BJ)": 1.99, "CCSD(T)": 1.91}, {"member": "e⁻ + AlMe2(NCO) → AlMe(NCO)⁻ + CH3 (X = Me)", "ωB97M-V": 2.06, "PBE0-D3(BJ)": 1.99, "r²SCAN-D4": 1.94, "B2GP-PLYP-D3(BJ)": 2.01, "CCSD(T)": 1.92}, {"member": "e⁻ + AlCl2(NCO) → AlCl(NCO)⁻ + Cl (X = Cl)", "ωB97M-V": 2.66, "PBE0-D3(BJ)": 2.65, "r²SCAN-D4": 2.82, "B2GP-PLYP-D3(BJ)": 2.69, "CCSD(T)": 2.62}], "agreement": {"margin": 0.05, "all methods": {"on_each_member's_sign": {"agree": 3, "disagree": 0}, "on_each_pair's_order": {"agree": 2, "disagree": 0, "too_close_to_tell": 1}}, "PBE0-D3(BJ) against ωB97M-V": {"on_each_member's_sign": {"agree": 3, "disagree": 0}, "on_each_pair's_order": {"agree": 3, "disagree": 0}, "mean_difference": -0.0667, "mean_absolute_difference_as_percent_of_the_mean_size": 3.0, "mean_absolute_difference_in_changes_between_members_as_percent_of_their_mean_size": 15.9}, "r²SCAN-D4 against ωB97M-V": {"on_each_member's_sign": {"agree": 3, "disagree": 0}, "on_each_pair's_order": {"agree": 2, "disagree": 0, "too_close_to_tell": 1}, "mean_difference": 0.0167, "mean_absolute_difference_as_percent_of_the_mean_size": 4.3, "mean_absolute_difference_in_changes_between_members_as_percent_of_their_mean_size": 40.6}, "B2GP-PLYP-D3(BJ) against ωB97M-V": {"on_each_member's_sign": {"agree": 3, "disagree": 0}, "on_each_pair's_order": {"agree": 2, "disagree": 0, "too_close_to_tell": 1}, "mean_difference": 0.0, "mean_absolute_difference_as_percent_of_the_mean_size": 1.5, "mean_absolute_difference_in_changes_between_members_as_percent_of_their_mean_size": 11.6}, "CCSD(T) against ωB97M-V": {"on_each_member's_sign": {"agree": 3, "disagree": 0}, "on_each_pair's_order": {"agree": 2, "disagree": 0, "too_close_to_tell": 1}, "mean_difference": -0.08, "mean_absolute_difference_as_percent_of_the_mean_size": 3.6, "mean_absolute_difference_in_changes_between_members_as_percent_of_their_mean_size": 14.5}}}]}